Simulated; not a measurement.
{"formula": "Li2AmF6", "space_group": "P-31m", "property": "refractive index and optical absorption", "method": {"name": "r²SCAN by independent particles, moved to HSE06's gap, without excitons, local fields, phonons or spin–orbit coupling", "program": "dft", "known_error": "In our test on PbTe, whose gap spin–orbit coupling nearly closes, this method falsely made it a solar cell of 28% efficiency."}, "notes": ["Spin–orbit coupling, which is left out, splits a partly filled f shell, and may change the gap and this spectrum markedly.", "The onsets share the error of HSE06's gap. We have no test on such magnets, and in our tests on four magnetic dioxides of actinides HSE06 missed the measured gap by 0.3 eV on average.", "Coordinates of k are in the reciprocal axes of the conventional cell.", "The remaining notes are on the crystal's structure and ground state.", "Nearly all the compounds of Am from which the hull is built are copies of like elements' compounds, so a missing competing phase is likelier than usual.", "A partly filled 5f shell has several states in r²SCAN, and a calculation can end in one that is up to 0.1 eV per atom above the lowest, with another gap and another ranking of the magnetic orders. In our tests against measurement, r²SCAN bound trivalent americium too weakly, by about 0.8 eV for each Am atom, and tetravalent by 0.4. So it can make americium divalent where it really isn't.", "r²SCAN puts the filled 5f levels of americium too high and the empty ones too low, so the real gap may be much wider than r²SCAN's, as it was by 1.5 to 2 eV in our tests of three dioxides.", "With spin–orbit coupling a gap in r²SCAN is usually too narrow, so it needn't be nearer the real one than the gap without.", "r²SCAN can choose the wrong magnetic order, or give one to a crystal that really has none."], "caution": "Some of these results are doubtful; see the notes after them.", "structure": {"cell": {"a": 4.955, "c": 5.002}, "sites": [["Li", "2c", "1/3", "2/3", 0], ["Am", "1b", 0, 0, 0.5], ["F", "6k", 0.339, 0, 0.2279]], "relaxed_in": "r²SCAN", "starting_structure": "a guess, made by putting other elements into another crystal's structure, with its cell estimated from like compounds, by learned potentials and a fit to DFT's volumes"}, "values": {"refractive_index_at_long_wavelengths": 1.57, "electronic_permittivity": 2.47, "refractive_index_at_589_nm": 1.59, "refractive_index_at_589_nm_by_polarisation": {"across c": 1.58, "along c": 1.62}, "birefringence_at_long_wavelengths": 0.035, "birefringence_at_589_nm": 0.039, "abbe_number": 34, "onset_of_direct_absorption_at_1_per_μm_eV": 3.41, "onset_above_band_gap_eV": 0.11, "onset_of_direct_absorption_at_10_per_μm_eV": 3.44, "direct_absorption_at_589_nm_per_μm": 0, "efficiency_of_an_ideal_solar_cell_0.5_μm_thick_by_direct_absorption_percent": 0.7}, "ground_state": {"method": "r²SCAN", "program": "dft", "energy_above_hull_meV_per_atom": 0, "magnetic_order": "ferromagnetic"}, "notes_on_the_results": {"notes": ["Spin–orbit coupling takes much of r²SCAN's gap, so this spectrum, which lacks it, may be far from the real one.", "Every transition is moved up by 2.26 eV, which makes the least direct gap 3.41 eV, as in HSE06. The band gap in HSE06 is 3.30 eV, and without phonons nothing is absorbed between the two.", "The transition across r²SCAN's least direct gap, at a point near k = (0.12, 0.12, 0.07), is forbidden or nearly so: its Kane energy 2|p|²/m is under 0.01 eV. No transition at that point up to 3.0 eV higher has a mean Kane energy of 1 eV. But absorption is strong just above that gap, so the transition across the least direct gap doesn't describe the edge.", "Up to 10 eV, the mean ε₂, smoothed by 0.1 eV, has peaks of 0.19 at 4.4 eV, 0.81 at 5.9 eV, 1.5 at 7.4 eV and 1.6 at 8.2 eV.", "The shift exceeds the gap that it corrects, so the strength of the absorption near the edge is uncertain. Where that absorption is strong, the index is uncertain too, even at long wavelengths. In a magnet one shift for all transitions is crude, and those within an ion's own shell, which colour many such crystals, are missing. With Am, spin–orbit coupling could lower the edge by anything from almost nothing to about 1.2 eV, and no value from this spectrum is corrected for that. If p, d or f levels of Am form a band edge, spin–orbit coupling mixes them, which can brighten a weak or forbidden transition, though not one that parity forbids. r²SCAN misplaces the f levels of Am, so the transitions from or to them are unreliable.", "The remaining notes are on the crystal's structure and ground state.", "The ground state's moments on americium are the spins alone, without the orbital moments that spin–orbit coupling brings. The real moments on americium, and their order, may be quite different, or they may vanish."]}, "run_times": {"this_property": ["HSE06 single point with band energies, 2 runs (9 atoms, 81 k-points, bands at 6 k-points, spin-polarised): 50 to 75 s each on 16 vCPUs.", "PBEsol+U single point, 2 runs (9 atoms, 3×3×3 k-mesh, spin-polarised): 4 to 6 s each on 4 vCPUs (Intel Xeon).", "PBEsol+U search for the lowest filling of the orbitals (9 atoms, 3×3×3 k-mesh, spin-polarised, light settings): 12 s on 4 vCPUs (Intel Xeon).", "r²SCAN single point with independent-particle optics, 2 runs (9 atoms, 8×8×8 k-mesh, spin-polarised): 36 s (1 k-point for the optics, 24 empty bands) and 12 min (37 empty bands, k·p interpolation between the k-points) on 4 vCPUs (Intel Xeon).", "Together these used 83 vCPU-minutes."]}}